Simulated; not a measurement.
{"formula": "Ca2MgWO6", "space_group": "I4/m", "property": "band gap", "method": {"name": "HSE06, without phonons or spin–orbit coupling, but for the values that name the coupling", "program": "dft"}, "notes": ["The change that spin–orbit coupling makes to the gap is from HSE06 made self-consistent with it.", "Coordinates of k are in the reciprocal axes of the conventional cell."], "values": {"band_gap_eV": 4.71, "gap_type": "direct", "valence_top_at": "zone-boundary point k = (0.5, 0.5, 0)", "conduction_bottom_at": "zone-boundary point k = (0.5, 0.5, 0)", "least_direct_gap_eV": 4.71, "band_gap_with_spin_orbit_eV": 4.68, "gap_type_with_spin_orbit": "indirect, but nearly direct", "least_direct_gap_with_spin_orbit_eV": 4.69}, "structure": {"cell": {"a": 5.43, "c": 7.849}, "sites": [["Ca", "4d", 0, 0.5, 0.25], ["Mg", "2a", 0, 0, 0], ["W", "2b", 0, 0, 0.5], ["O", "4e", 0, 0, 0.2565], ["O", "8h", 0.1948, 0.3238, 0]], "relaxed_in": "r²SCAN", "starting_structure": "a calculated one from the Open Quantum Materials Database"}, "ground_state": {"method": "r²SCAN", "program": "dft", "energy_above_hull_meV_per_atom": 33, "band_gap_eV": 3.68, "band_gap_with_spin_orbit_eV": 3.64, "magnetic_order": "none"}, "notes_on_the_results": {"notes": ["The valence bands are as high at a point near k = (0.29, 0.29, 0), to within 0.01 eV.", "The remaining notes are on the crystal's structure and ground state.", "The crystal lies 33 meV per atom above another structure of this formula, a measured one (COD 2013468) in space group P2_1/c."], "on_the_method": {"known_error": "In our tests on 35 oxides of early transition metals to which it gave over 4 eV, HSE06's gap was always wider than the measured one, mostly an edge of absorption, by 1.0 eV on average."}}, "run_times": {"this_property": ["HSE06 single point with band energies, 2 runs (10 atoms): 12 s (3×3×3 k-mesh, bands at 2 k-points) and 20 s (4×4×4 k-mesh, bands at 5 k-points) on 16 vCPUs (Intel Xeon).", "HSE06+SOC single point with band energies (10 atoms, 3×3×3 k-mesh, bands at 2 k-points): 31 s on 16 vCPUs (Intel Xeon).", "Together these used 17 vCPU-minutes."]}}